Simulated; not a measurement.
{"formula": "Sc6PS2", "space_group": "C2/m", "property": "altermagnetism and spin splitting", "method": {"name": "r²SCAN", "program": "dft", "known_error": "Its classing of a given order agreed with a second analysis for all 137 antiferromagnets in our tests, so it is as sure as the calculated order and structure."}, "notes": ["The remaining notes are on the crystal's structure and ground state.", "r²SCAN can give a metal moments that are too large, or that the real one lacks, and can choose the wrong order."], "values": {"is_altermagnet": false, "largest_spin_moment_within_a_sphere_μB": 0.16}, "structure": {"cell": {"a": 13.088, "b": 3.565, "c": 8.45, "beta": 104.98}, "sites": [["Sc", "4i", 0.0223, 0, 0.3109], ["Sc", "4i", 0.3115, 0, 0.3559], ["Sc", "4i", 0.3567, 0, 0.9768], ["P", "2a", 0, 0, 0], ["S", "4i", 0.3324, 0, 0.6646]], "relaxed_in": "r²SCAN", "starting_structure": "a calculated one from the Alexandria database"}, "ground_state": {"method": "r²SCAN", "program": "dft", "energy_above_hull_meV_per_atom": 73, "magnetic_order": "antiferromagnetic"}, "notes_on_the_results": {"notes": ["In the calculated order, spins are opposed in all of the Sc1–Sc2 pairs at 3.39 Å and in all of the Sc1–Sc1 pairs at 3.39 Å. An element's sites are numbered as they come in the structure. The real crystal's pattern can be another.", "It isn't an altermagnet, since an inversion takes one spin's atoms to the other's, which makes the two spins' bands the same at every k-point. None of the orders that were searched is one."]}}